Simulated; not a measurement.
{"formula": "AgAlSe2", "space_group": "I-42d", "property": "point defect", "of": {"defect": "interstitial H"}, "method": {"name": "r²SCAN supercell at one k-point, searched from several starting structures in PBEsol, corrected for its size, and set against HSE06's band edges", "program": "VASP 6.6.1, with our DFT code for the band edges and the permittivity, and pydefect 0.10.1 for the correction", "known_error": "Hydrogen's levels were 0.07 eV from measured ones on average in eight semiconductors; formation energies were 0.5 eV off for Schottky and Frenkel pairs, nearly all in halides, and a like calculation of neutral oxygen vacancies was 0.8 eV off."}, "notes": ["Charges from +1 to −1 were calculated, in a supercell of 48 atoms whose images lie 11.0 Å apart. There, at one k-point, VASP relaxed eleven defect structures with PBEsol, and then, with r²SCAN, the best at each charge that the defect held. A relaxation stops, often at its first step in the second functional, once it is predicted to gain under 4 meV more in the first or 8 meV in the second, and that gain is counted. One that runs out of steps may have up to 50 meV left. The size correction (after Kumagai and Oba) uses a static permittivity of 8.2 to 8.6 by axis.", "H₂ is taken as no richer than at 1000 K and 1 bar, and all else is at 0 K.", "Only a few of its possible places were calculated, so a lower one may have been missed. Only the nearest neighbours are listed, so longer bonds may be left out.", "The remaining notes are on the crystal's structure and ground state.", "r²SCAN puts Cu's and Ag's filled d levels too high, so such a compound's gap is typically 0.6 to 1.1 eV too narrow, and can close."], "caution": "Some of these results are doubtful; see the notes after them.", "structure": {"cell": {"a": 6.001, "c": 10.935}, "sites": [["Ag", "4a", 0, 0, 0], ["Al", "4b", 0, 0, 0.5], ["Se", "8d", 0.2875, 0.25, 0.125]], "relaxed_in": "r²SCAN", "starting_structure": "a measured one from the Crystallography Open Database"}, "values": {"host_band_gap_eV": 2.31, "stable_charges": [1, -1], "further_charges_may_be_stable": true, "transition_levels": [{"charges": "+1/-1", "above_valence_band_eV": 1.41, "below_conduction_band_eV": 0.9}], "formation_energy_with_fermi_level_at_valence_band_top_eV": {"+1": 0.57, "-1": 3.38}, "formation_energy_with_fermi_level_in_mid_gap_eV": 1.72, "growth_for_these_energies": {"favours_the_defect": "most", "chemical_potentials_from_elements_at_0_K_eV": {"H": -0.71}, "in_equilibrium_with": ["H₂ gas at 1000 K and 1 bar"]}}, "ground_state": {"method": "r²SCAN", "program": "our DFT code", "energy_above_hull_meV_per_atom": 0, "magnetic_order": "none"}, "notes_on_the_results": {"notes": ["Aligned by the mean electrostatic potential, HSE06's valence-band top lies 0.42 eV below r²SCAN's, and its conduction-band bottom 0.12 eV above r²SCAN's, whose gap is 1.76 eV with the supercell's settings. Unless it is said below, a deep level stays put while those edges move, so its depth changes by that edge's shift.", "The level (+1/−1) is where those two charges cross, but the charge 0 may be stable between them, since the search for a trapped electron found only one that has at most a quarter of its orbital on any one atom, and whose depth this method can't give. Such a carrier can still be a small polaron that one atom shares with its neighbours. By r²SCAN or r²SCAN+rVV10, with the self-interaction taken out, most that we examined had over two thirds of their orbital on seven atoms. The charge of −1 may not be stable at all, since the state at a charge of 0 may lie lower.", "At a charge of +1, it has 1 Se at 1.52 Å, and one Ag atom has moved 0.7 Å away from it. At a charge of −1, it has 2 Al at 1.78 to 1.81 Å.", "These further numbers aren't settled. By r²SCAN's own states, at +1, 0 and −1, (+1/0) lies 0.07 eV inside the conduction band. At a charge of 0 the search for a trapped electron found one that is bound by 0.79 eV, but only 20% of it lies on its leading atom. The distortion that traps the electron costs 0.98 eV, so that its light would peak at 0.54 eV."]}, "run_times": {"this_property": ["Our DFT code, r²SCAN single point (8 atoms, 75 k-points): 19 s on 4 vCPUs (Intel Xeon).", "Our DFT code, HSE06 single point with band energies (8 atoms, 75 k-points, bands at 2 k-points): 33 s on 16 vCPUs (Intel Xeon).", "Our DFT code, r²SCAN single point with band energies (8 atoms, 5×5×5 k-mesh, bands at 4 k-points): 10 s on 4 vCPUs (Intel Xeon).", "Our DFT code, r²SCAN DFPT Γ-point phonons, permittivity and Born charges with their ground state (8 atoms, 75 k-points, 672-point k-mesh for the field's response in a reduced basis): 12 min on 16 vCPUs (Intel Xeon).", "pydefect, finite-size charge corrections, 17 runs: 2 to 3 s each on 4 vCPUs (AMD EPYC), summing to 44 s.", "Its runs, timed or not, include those on the perfect crystal, and any on an element, but not those behind its hull of competing phases."]}}